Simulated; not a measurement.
{"formula": "NiSc7Cl12", "space_group": "R-3", "property": "dielectric response", "method": {"name": "PBEsol+U (U = 6.2 eV on Ni) perturbation theory, at 0 K", "program": "dft", "known_error": "In our tests of PBEsol on magnetic insulators, nearly all with a U, the electronic permittivity was typically 17% above the measured one (17 crystals, whose mean errors ran from 5 to 40%), and the static one typically 15% off, mostly too high, and at worst by about 43% (19, many measured at room temperature)."}, "notes": ["The remaining notes are on the crystal's structure and ground state.", "r²SCAN can choose the wrong magnetic order, or give one to a crystal that really has none."], "caution": "The crystal's structure or ground state is in some doubt; see the notes after the results.", "structure": {"cell": {"a": 13.258, "c": 9.09}, "sites": [["Ni", "3a", 0, 0, 0], ["Sc", "3b", 0, 0, 0.5], ["Sc", "18f", 0.0439, 0.1662, 0.8481], ["Cl", "18f", 0.0233, 0.5844, 0.6584], ["Cl", "18f", 0.0487, 0.1763, 0.3357]], "relaxed_in": "r²SCAN", "starting_structure": "a calculated one from the Open Quantum Materials Database"}, "values": {"static_permittivity": null, "electronic_permittivity": null, "ionic_permittivity": null, "refractive_index": null, "principal_refractive_indices": null, "birefringence": null, "reflectance_below_the_gap": null, "electronic_polarisability_Å3_per_formula_unit": null, "static_permittivity_tensor": null, "electronic_permittivity_tensor": null, "born_charges_e": null, "infrared_active_frequencies_cm-1": null, "permittivity_that_each_adds": null, "other_optical_frequencies_cm-1": null, "highest_polar_longitudinal_frequency_cm-1": null}, "ground_state": {"method": "r²SCAN", "program": "dft", "energy_above_hull_meV_per_atom": 0, "magnetic_order": "ferromagnetic", "kind_of_order_is_decided_in_this_method": false}, "notes_on_the_results": {"notes": ["No permittivity is given. In r²SCAN the gap is under 0.3 eV, so the crystal was relaxed again in PBEsol+U, with a U of 6.2 eV on Ni. These results are for that crystal, and the structure that is given is the one from which it began. The new cell is 4.2% smaller. In PBEsol+U the crystal has no gap, so it screens a steady field completely.", "The remaining notes are on the crystal's structure and ground state.", "The magnetic order is undecided, since the lowest states are too close to rank with confidence. The spins lie 8.2 Å or more apart and hardly couple, so they would be paramagnetic at all but the lowest temperatures.", "Without a U, the gap in r²SCAN of a compound with moments on an open d shell can be several times too narrow."]}, "run_times": {"this_property": ["r²SCAN+U single point (20 atoms, 3×3×3 k-mesh, spin-polarised): 33 s on 4 vCPUs (Intel Xeon).", "r²SCAN+U single point, 2 runs (20 atoms, spin-polarised): 17 s (100 k-points) and 22 s (128 k-points) on 16 vCPUs (Intel Xeon).", "r²SCAN+U relaxation (20 atoms, 54 k-points, spin-polarised, 3 steps): 8 s on 16 vCPUs (AMD EPYC).", "PBEsol+U single point (20 atoms, 3×3×3 k-mesh, spin-polarised): 14 s on 4 vCPUs (Intel Xeon).", "PBEsol+U single point (20 atoms, 6×6×6 k-mesh, spin-polarised): 43 s on 16 vCPUs (Intel Xeon).", "PBEsol+U relaxation (20 atoms, 100 k-points, spin-polarised, 6 steps): 15 s on 16 vCPUs (AMD EPYC).", "PBEsol+U single point with band energies, 3 runs (20 atoms, 6×6×6 k-mesh, spin-polarised): from 15 s (bands at 19 k-points) to 46 s (bands at 47 k-points) on 16 vCPUs, summing to 90 s.", "Together these used 55 vCPU-minutes."]}}